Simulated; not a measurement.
{"step": "Al(N(CH3)2)3* + CuCl* → Al(N(CH3)2)3Cl* + Cu*", "face": "η₂-CuAl(001)", "about": "Part of a network of reactions for the thermal atomic layer deposition of CuAl on itself. The slab was cut from the crystal at rev-vdW-DF2's lattice (a = 12.064, b = 4.085, c = 6.914 Å), and is 11.3 Å thick, with its lowest 70% of atoms held and Al and Cu outermost. That cell is monoclinic, with β = 124.9°. In rev-vdW-DF2 it had the lowest surface energy of 43 endings of 6 low-index faces that aren't polar, each in its smallest cell, at chemical potentials midway between those of the film's equilibria with its two neighbouring solids. In rev-vdW-DF2's tests of this slab with Cl, CO and an adatom, a finer k-mesh than the energies' moved an energy of adsorption by up to 0.02 eV (1.6%), a wider cell (where the site was the same) by 0.01 eV (1.1%), and more held layers by 0.05 eV (3.6%), where the percentages are of those energies' mean size. The film is taken to be this form of the crystal, though it may grow in another, or be amorphous.", "method": "Plane-wave PAW DFT in our DFT code. rev-vdW-DF2 made the structures and vibrations, from starts that learned potentials proposed, and r²SCAN+rVV10, optB88-vdW and RPBE are single points on those structures. optB88-vdW is close kin to rev-vdW-DF2, so their agreement shows little, and RPBE has no dispersion, so it binds large fragments too weakly. A star marks what is adsorbed. Each fragment is alone in its cell on a clean face, where a film that grows is crowded and rough. Energies are electronic, with no zero-point energy unless they say so. The slab is Al72Cu66, with its lowest 96 atoms held, in a cell of 1.48 nm² by 30 Å, with a dipole correction. Its k-mesh is 2×2 shifted for structures and 3×3 shifted for energies, which are extrapolated from a Gaussian smearing of 0.2 eV. Each energy had a search for lower electronic states. rev-vdW-DF2's also tested for a magnet, and the other methods have spin only where it found one. Wavenumbers are with the slab held still, so by the reduced mass the stretch of a bond to one of its atoms is too low, by up to about half where that atom is much the lighter. Reactants and products are each at their lowest found, and apart, from runs that aren't among those timed here. For a metal complex that any cycle doses, a whole silane, H2, O2, O3 and N2O, that is only among the forms in which it lands from the gas. Atoms count as bonded within 1.22 times the sum of their covalent radii plus 0.1 Å, and hollows of different stacking aren't told apart.", "search": "The learned potential PET-MAD began 18 scans and 40 guesses with the bonds half made, and refined the lowest, which it also tried at 24 other places. Another learned potential climbed from 32 copies of the lowest tops. DFT tried 3 of the lowest paths, and a lower one may exist. Moves between sites and conformers are taken to be faster than the step. One calculator jumped between all these structures, which is the likely cause of any warning on its trajectory's energy.", "known_errors": ["Against 15 barriers of small molecules on Ru, Rh, Ir and NiAl, derived from measurements (three are those of functionals that match molecular beams, one of them RPBE), the mean absolute error was 0.41 eV (46% of the mean size) in rev-vdW-DF2, 0.50 (55%) in r²SCAN+rVV10, 0.35 (39%) in optB88-vdW and 0.16 (18%) in RPBE. On average rev-vdW-DF2 put the 7 from the gas 0.56 eV (77%) too low, the 5 splittings on the surface 0.29 eV (31%) too low and the 3 recombinations 0.28 eV (22%) too high. In rev-vdW-DF2, 29 differences between them of over 0.2 eV (0.87 on average) were 58% off, and 86% had the right sign. So rev-vdW-DF2 missed our pass mark (0.2 eV and 25%, with differences under 50% off and 85% right in sign). RPBE met it. Trends between faces are barely tested. No measured case had a halogen, a precursor or a large ligand, or was on Mo or a silicide.", "In all 26 whole reactions that were checked against tabulated enthalpies (of metal halides, carbonyls and RuO₄), all four methods put the way from the gaseous precursor to the film too far uphill, by a mean 1.6 to 1.9 eV a molecule (47% to 57% of the mean size). Their spread doesn't show this error, and how it's shared among the steps is unknown.", "A random 162 steps were searched again on PET-MAD alone, about three times as hard and from another seed. In rev-vdW-DF2 its top was over 0.1 eV lower (about 14% of a typical barrier) in 24, and that much higher in 11. Only 10 of the lower ones were converged saddles that lead to the products, and those were at most 0.5 eV lower.", "As a test of the program alone, VASP made r²SCAN+rVV10 single points on the same structures for 1099 steps of smaller fragments without spin. Its barriers differed from our DFT code's by a mean 0.004 eV (0.6% of their mean size), and by at most 0.03."], "outcome": "The top is a saddle that was converged on DFT's forces, with a negative curvature along its mode. DFT relaxations from its two sides gave the structures before and after it. Those could stop at 0.05 eV/Å, so either may be a shelf and no true minimum.", "top_above_the_reactants_eV": {"rev-vdW-DF2": 1.03, "r²SCAN+rVV10": 1.22, "optB88-vdW": 0.98, "RPBE": 1.22, "range": "0.24 eV, 22% of their mean size (0.24 eV without RPBE)"}, "reaction_energy_eV": {"rev-vdW-DF2": -0.04, "r²SCAN+rVV10": 0.03, "optB88-vdW": -0.1, "RPBE": 0.4, "range": "0.50 eV, 351% of their mean size (0.13 eV without RPBE)", "signs": "differ, but only by RPBE's"}, "rates": {"about": "By transition-state theory, at kT/h over the highest in free energy of the top and the two sides, with no tunnelling, diffusion or count of equivalent paths. Where two fragments meet, a constant is per site, and is to be multiplied by both coverages. The adsorbate's atoms vibrate harmonically on a rigid slab, with imaginary modes and those under 50 cm⁻¹ raised to that, which understates the entropy of what is loosely bound.", "°C": [200, 300, 400], "forward": {"rev-vdW-DF2_zero_point_change_to_the_top_eV": 0.02, "rev-vdW-DF2_prefactor_over_the_top_at_300_°C_per_s": "8.0e+11", "log10_rate_constant_per_s": {"rev-vdW-DF2": [0.7, 2.7, 4.0], "r²SCAN+rVV10": [-1.3, 1.0, 2.6], "optB88-vdW": [1.3, 3.2, 4.5], "RPBE": [-1.3, 1.0, 2.6], "range": [2.6, 2.2, 1.9], "range_without_RPBE": [2.6, 2.2, 1.9]}}, "backward": {"rev-vdW-DF2_zero_point_change_to_the_top_eV": -0.09, "rev-vdW-DF2_prefactor_over_the_top_at_300_°C_per_s": "6.5e+13", "log10_rate_constant_per_s": {"rev-vdW-DF2": [3.3, 5.2, 6.6], "r²SCAN+rVV10": [2.0, 4.1, 5.6], "optB88-vdW": [3.2, 5.1, 6.5], "RPBE": [5.9, 7.4, 8.4], "range": [3.9, 3.3, 2.8], "range_without_RPBE": [1.3, 1.1, 1.0]}}}, "in_rev-vdW-DF2": {"apart": {"Al(N(CH3)2)3*": "Al to 2 Al and 1 Cu; N to 1 Al (×2)", "CuCl*": "Cu to 3 Al and 2 Cu; Cl to 1 Al", "Al(N(CH3)2)3Cl*": "N to 1 Al (×3)", "Cu*": "Cu to 3 Al and 2 Cu"}, "along_the_path": {"before": {"eV_against_the_top_on_the_structures_mesh": -0.92, "parting_Cu29–Cl30_Å": 2.3, "forming_Al1–Cl30_Å": 3.9, "bonded": "Al to 2 Al and 1 Cu; N to 1 Al (×2); Cu to 3 Al and 2 Cu; Cl to 1 Al"}, "top": {"eV_against_the_top_on_the_structures_mesh": 0.0, "parting_Cu29–Cl30_Å": 3.46, "forming_Al1–Cl30_Å": 2.42, "bonded": "Al to 2 Al and 1 Cu; N to 1 Al (×2); Cu to 3 Al and 2 Cu; Cl to 1 Al"}, "after": {"eV_against_the_top_on_the_structures_mesh": -0.43, "parting_Cu29–Cl30_Å": 4.52, "forming_Al1–Cl30_Å": 2.18, "bonded": "N to 1 Al (×2); Cu to 3 Al and 2 Cu"}}, "at_the_top": {"bonds_to_the_slab_Å": {"Al1–Cu(s)": [2.96], "Al1–Al(s)": [3.02, 3.13], "N15–Al(s)": [2.03], "N24–Al(s)": [1.98], "Cu29–Al(s)": [2.4, 2.49, 2.57], "Cu29–Cu(s)": [2.44, 2.54], "Cl30–Al(s)": [2.44]}, "own_bonds_Å": {"Al1–N6": 1.83, "C2–N6": 1.45, "N6–C7": 1.45, "Al1–N15": 1.98, "C11–N15": 1.49, "N15–C16": 1.49, "Al1–N24": 2.05, "C20–N24": 1.49, "N24–C25": 1.49, "Al1–Cl30": 2.42}, "bader_charge_e": -1.79, "bader_charges_e": {"Al1": 2.32, "C2": 0.36, "N6": -1.38, "C7": 0.35, "C11": 0.28, "N15": -1.5, "C16": 0.28, "C20": 0.28, "N24": -1.48, "C25": 0.26, "Cu29": -0.69, "Cl30": -0.85}, "work_function_eV": {"clean": 4.1, "with_it": 3.79}, "d_band_centre_of_the_bonded_atoms_when_clean_eV": -3.58, "largest_move_of_a_slab_atom_Å": 0.38, "wavenumbers_cm-1": "57i 58 62 67 75 87 101 109 132 137 139 156 168 174 190 195 207 213 221 231 235 241 249 271 287 292 306 316 358 374 391 461 472 498 514 599 871 877 972 999 1001 1058 1065 1071 1078 1081 1082 1123 1132 1135 1150 1193 1195 1250 1365 1378 1395 1398 1405 1410 1418 1421 1425 1429 1430 1436 1438 1445 1449 1451 1455 1471 2822 2839 2846 2860 2888 2889 2899 2907 2956 2962 2966 2969 2983 3004 3007 3014 3015 3021", "structure_Å": "Al1 0.00 0.00 2.68; C2 -0.19 0.81 5.47; H3 -0.38 1.79 5.01; H4 -1.02 0.63 6.19; H5 0.74 0.89 6.07; N6 -0.13 -0.25 4.48; C7 -0.08 -1.55 5.14; H8 0.84 -1.67 5.76; H9 -0.09 -2.37 4.42; H10 -0.94 -1.68 5.82; C11 2.46 1.46 2.74; H12 2.44 1.36 3.84; H13 3.05 2.34 2.46; H14 2.95 0.56 2.33; N15 1.07 1.59 2.21; C16 0.57 2.90 2.71; H17 1.16 3.72 2.26; H18 0.66 2.97 3.80; H19 -0.48 3.06 2.41; C20 -2.68 1.22 2.98; H21 -2.33 2.22 2.68; H22 -3.77 1.17 2.77; H23 -2.53 1.07 4.06; N24 -1.98 0.16 2.20; C25 -2.60 -1.13 2.61; H26 -3.67 -1.14 2.36; H27 -2.11 -1.97 2.09; H28 -2.49 -1.27 3.70; Cu29 3.65 -4.16 1.01; Cl30 1.70 -1.72 2.49; Al(s) 0.86 1.47 0.19; Cu(s) 0.06 -0.88 -0.15; Al(s) -1.92 0.50 0.25; Cu(s) 3.43 -4.10 -1.42; Al(s) 3.38 -6.35 -0.15; Al(s) 2.07 -2.33 0.15; Cu(s) 1.40 -4.80 0.02; Al(s) 5.79 -3.34 0.29"}}, "notes": ["Whatever has over nine atoms other than H is in a wider cell than the rest. Each energy is taken against its own cell's clean slab."], "run_times": ["a search for a fragment's poses with the learned potential PET-MAD (166 atoms): 2,840 s on 16 vCPUs (AMD EPYC).", "a search for a step's saddles with the learned potential PET-MAD (168 atoms): 3,447 s on 16 vCPUs (Intel Xeon).", "rev-vdW-DF2 search for a saddle and its ends in our DFT code, with the learned potential PET-MAD choosing the steps (168 atoms): 2,456 s on 16 vCPUs (Intel Xeon).", "rev-vdW-DF2 relaxation of a slab in our DFT code (138 atoms): 83 s on 16 vCPUs (AMD EPYC).", "rev-vdW-DF2 single point on a slab in our DFT code, with a search for lower electronic states, 2 runs (138 atoms): 58 to 892 s each on 16 vCPUs (AMD EPYC, Intel Xeon).", "r²SCAN+rVV10 single point on a slab in our DFT code, with a search for lower electronic states, 2 runs (138 to 168 atoms): 311 to 1,177 s each on 16 vCPUs (AMD EPYC, Intel Xeon).", "optB88-vdW single point on a slab in our DFT code, with a search for lower electronic states, 2 runs (138 to 168 atoms): 124 to 238 s each on 16 vCPUs (AMD EPYC, Intel Xeon).", "RPBE single point on a slab in our DFT code, with a search for lower electronic states, 2 runs (138 to 168 atoms): 132 to 166 s each on 16 vCPUs (Intel Xeon).", "searches for saddles and their ends with a learned potential, and not DFT (168 atoms): 13 s on one shared H100.", "a run of our DFT code that needed more memory (168 atoms): 1,030 s on 16 vCPUs (Intel Xeon).", "rev-vdW-DF2 single point on a slab in our DFT code, with a search for lower electronic states (168 atoms): 429 s on 32 vCPUs (AMD EPYC).", "rev-vdW-DF2 force constants of an adsorbate by finite differences in our DFT code, 5 runs (168 atoms): 1,108 to 4,536 s each on 16 vCPUs (AMD EPYC, Intel Xeon)."]}